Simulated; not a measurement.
{"formula": "LaRh3B2", "space_group": "P6/mmm", "property": "relaxed structure and formation energy", "method": {"name": "r²SCAN", "program": "dft", "known_error": "On alloys and other crystals with few anions or none in our tests, it missed measured formation enthalpies by 0.05 eV per atom and volumes by 1.5% on average."}, "notes": ["A learned potential took the relaxation's first steps, and DFT finished it. No distortion of lower symmetry was looked for, except any that an order of spins or orbitals brings, so the crystal may be unstable against one.", "The hull is built from a list of measured and predicted phases of these elements, in the same method. Most of those were relaxed by a learned potential and then loosely by DFT, which in a few left the potential's cell as it was.", "In our tests the cohesive energies of 22 transition metals missed by 0.4 eV per atom on average, and a compound carries its elements' errors in proportion.", "The states at the Fermi level are averaged over about 0.1 eV.", "The formation energy is relative to double hcp La, fcc Rh and α-rhombohedral B.", "Our list of phases has no other structure of this formula, so none was compared."], "structure": {"cell": {"a": 5.496, "c": 3.128}, "sites": [["La", "1a", 0, 0, 0], ["Rh", "3g", 0.5, 0, 0.5], ["B", "2c", "1/3", "2/3", 0]], "relaxed_in": "r²SCAN", "before_relaxation": {"source": "a measured one from the Crystallography Open Database", "space_group": "P6/mmm", "cell": {"a": 5.483, "c": 3.141}, "sites": [["La", "1a", 0, 0, 0], ["Rh", "3g", 0.5, 0, 0.5], ["B", "2c", "1/3", "2/3", 0]]}}, "values": {"formation_energy_eV_per_atom": -0.722, "energy_above_hull_meV_per_atom": 20, "cohesive_energy_eV_per_atom": 6.16, "band_gap_eV": 0.0, "states_at_fermi_level_per_eV_per_atom": 0.49, "unenhanced_sommerfeld_coefficient_mJ_per_K2_per_mol_of_atoms": 1.15, "density_g_per_cm3": 9.52, "volume_Å3_per_atom": 13.64, "magnetic_order": "none", "dimensions_of_bonding": 3, "is_polar": false, "nearest_neighbours_Å": {"Rh–B": 2.23, "La–La": 3.13}, "neighbours": {"La": "2 La at 3.13 Å, 12 Rh at 3.16 Å and 6 B at 3.17 Å", "Rh": "4 B at 2.23 Å, 6 Rh (4 at 2.75 and 2 at 3.13 Å) and 4 La at 3.16 Å", "B": "6 Rh at 2.23 Å and 3 La at 3.17 Å [BRh₆La₃ tricapped trigonal prism]"}, "lowest_mixture_of_other_formulas": [{"formula": "La2Rh5B4", "space_group": "Fmmm", "share_of_atoms": 0.55, "formation_energy_eV_per_atom": -0.762, "structure_is_from": "the Materials Project"}, {"formula": "La2Rh9B6", "space_group": "P6/mmm", "share_of_atoms": 0.283, "formation_energy_eV_per_atom": -0.709, "structure_is_from": "the Materials Project"}, {"formula": "LaRh3B", "space_group": "Pm-3m", "share_of_atoms": 0.167, "formation_energy_eV_per_atom": -0.733, "structure_is_from": "the Materials Project"}], "energy_above_that_mixture_meV_per_atom": 20}, "measured": ["Measured at an unlisted temperature: a = 5.483 Å and c = 3.141 Å (Malik et al., Journal of Magnetism and Magnetic Materials, 1983; COD 1510739). The relaxed volume is 0.1% larger.", "The measured electron–phonon coupling is 0.43, by McMillan's formula with μ* = 0.10, from the critical temperature, on a polycrystal (Chaudhary et al., arXiv:2212.02899, 2022).", "The measured superconducting critical temperature is about 2.5 K, from the heat capacity, on a polycrystal (Chaudhary et al., arXiv:2212.02899, 2022).", "The measured Sommerfeld coefficient is 11.8 mJ/K² per mole of formula units, from the heat capacity, on a polycrystal (Chaudhary et al., arXiv:2212.02899, 2022).", "Measured: Sommerfeld coefficient 1.97 mJ/(K² mol of atoms) (from the heat capacity, on a polycrystal).", "Measured: band gap 0 eV (CaCu5 type, a metal, no gap).", "Measured: volume 13.63 Å³/atom (diffraction)."], "notes_on_the_results": {"notes": ["The relaxed crystal is itself among the listed phases, one from the Materials Project, and the Materials Project or the COD lists a sample in its space group.", "No lower state came from starting with parallel or opposed spins."]}, "run_times": {"relaxation_and_ground_state": ["r²SCAN single point, 11 runs: from 2 s (6 atoms, 539 k-points, light settings) to 42 s (12 atoms, 294 k-points, spin-polarised, light settings) on 4 vCPUs (AMD EPYC), summing to 2.3 min.", "r²SCAN single point, 3 runs (12 atoms, spin-polarised, light settings): from 23 s (294 k-points) to 35 s (264 k-points) on 16 vCPUs (AMD EPYC), summing to 85 s.", "r²SCAN relaxation, 2 runs (6 atoms): 16 s (588 k-points, 6 steps) and 20 s (1,296 k-points, 5 steps) on 4 vCPUs (AMD EPYC).", "r²SCAN single point with band energies (6 atoms, 637 k-points, bands at 223 k-points): 9 s on 4 vCPUs (AMD EPYC).", "Together these used 35 vCPU-minutes."]}}